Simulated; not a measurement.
{"formula": "SrAm2Ti2O7", "space_group": "I4/mmm", "property": "plasma frequency and Fermi velocity", "method": {"name": "r²SCAN+U (U = 1.4 eV on Ti)", "program": "The DFT code and BoltzTraP2 26.3.1", "known_error": "In our tests on 28 metals, its plasma frequencies missed the measured ones by 13% in the median and were mostly too high, most of all in the magnets Fe and FeSn, at 1.7 and 2.6 times the measured."}, "notes": ["BoltzTraP2 interpolated the bands from 335 irreducible k-points. The sums over the Fermi surface are at 300 K, without spin–orbit coupling, averaged over magnetic domains. The plasma frequency is Drude's, unscreened. All electrons are taken to have one mean free path λ, which isn't calculated. Correlations that make electrons heavier are left out.", "In reality an actinide's 5f bands are much changed by spin–orbit coupling and by correlation, which are left out, so these figures are only a rough guide wherever those bands reach the Fermi level.", "These figures depend on the U, and this method can leave a real Mott insulator metallic.", "These are the figures of the magnetic order that is given, and can change much with that order.", "The remaining notes are on the crystal's structure and ground state.", "Nearly all the compounds of Am from which the hull is built are copies of like elements' compounds, so a missing competing phase is likelier than usual.", "A partly filled 5f shell has several states in r²SCAN, and a calculation can end in one that is up to 0.1 eV per atom above the lowest, with another gap and another ranking of the magnetic orders. In our tests against measurement, r²SCAN bound trivalent americium too weakly, by about 0.8 eV for each Am atom, and tetravalent by 0.4. So it can make americium divalent where it really isn't.", "The ground state's moments on americium are the spins alone, without the orbital moments that spin–orbit coupling brings. In trivalent americium, the usual kind, the orbital moment cancels the spin, so americium may really have no moment.", "r²SCAN puts the filled 5f levels of americium too high and the empty ones too low, which can close a gap.", "r²SCAN+U can choose the wrong magnetic order, or give one to a crystal that really has none."], "caution": "Some of these results are doubtful; see the notes after them.", "values": {"plasma_frequency_eV": 0.44, "rms_fermi_velocity_1e5_m_per_s": 0.91, "resistivity_times_mean_free_path_1e-16_ohm_m2": 257, "lowest_plasma_frequency_eV": 0.14, "highest_plasma_frequency_eV": 0.53, "resistivity_times_mean_free_path_along_best_axis_1e-16_ohm_m2": 179, "resistivity_times_mean_free_path_along_worst_axis_1e-16_ohm_m2": null}, "structure": {"cell": {"a": 3.919, "c": 20.02}, "sites": [["Sr", "2a", 0, 0, 0], ["Am", "4e", 0, 0, 0.1833], ["Ti", "4e", 0, 0, 0.4009], ["O", "2b", 0, 0, 0.5], ["O", "4e", 0, 0, 0.302], ["O", "8g", 0, 0.5, 0.0991]], "relaxed_in": "r²SCAN+U (U = 1.4 eV on Ti)", "starting_structure": "a guess, made by putting other elements into another crystal's structure, with its cell estimated from like compounds, by learned potentials and a fit to DFT's volumes"}, "ground_state": {"method": "r²SCAN+U", "program": "dft", "energy_above_hull_meV_per_atom": 0, "magnetic_order": "antiferromagnetic"}, "notes_on_the_results": {"notes": ["The plasma frequency is 0.53 eV in the ab plane and 0.14 along c, with a root mean square of 0.44. On their own k-mesh, these sums have 0.12 states per eV and atom at the Fermi level.", "The resistivity times λ is 179 × 10⁻¹⁶ Ω m² in the ab plane and 1900 along c, with a harmonic mean of 257. A product of over 999 isn't given as a value, since it is only rough, and the k-mesh's noise can make it far too low.", "A plasma frequency under 0.2 eV may be mostly the k-mesh's noise.", "In this method it has few carriers, whose number rests on a slight overlap of the bands, so these figures are only rough.", "The remaining notes are on the crystal's structure and ground state.", "The crystal comes out as a metal with its U, which suits insulators: a U favours moments, and an order of charges or orbitals that would open a gap can be missed.", "Spin–orbit coupling takes the ground state's density of states at the Fermi level from 0.14 to 0.35 per eV per atom."]}, "run_times": {"this_property": ["r²SCAN+U single point with band energies, 5 runs (24 atoms, 400 k-points, spin-polarised): from 73 s (bands at 132 k-points) to 9.0 min (bands at 320 k-points) on 16 vCPUs, summing to 24 min.", "BoltzTraP2, band interpolation and Boltzmann transport, 3 runs (24 atoms, 30 bands): from 4 s (56 irreducible k-points) to 6 s (335 irreducible k-points) on 4 vCPUs (AMD EPYC), summing to 15 s.", "Together these used 6.5 vCPU-hours."]}}